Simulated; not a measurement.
{"formula": "Rb4NaMg3F12", "space_group": "Im-3m", "property": "electric field gradients and quadrupole couplings", "method": {"name": "r²SCAN", "program": "dft", "known_error": "In our tests on 74 crystals, none a known magnet or with a U, 83 quadrupole couplings lay typically 10% from the measured ones, but small ones can be far off, and in four salts with nearly degenerate d orbitals Fe's Mössbauer splittings were mostly 1.6 to 3 times too large."}, "notes": ["The gradients are for atoms at rest. Vzz is the tensor's principal value of largest size. A coupling is the size of eQVzz/h, for the isotope's tabulated quadrupole moment Q (Stone, IAEA, INDC(NDS)-0833, 2021). A site's number counts its element's sites in the structure's order.", "The gradients are those of the magnetic state, whose order, uneven filling of the orbitals or slight distortion can give a site a gradient or an asymmetry that the structure's symmetry forbids. Where it makes a site's atoms differ, the largest is given. An NQR line leaves out the hyperfine field of that order, which would split it.", "The remaining notes are on the crystal's structure and ground state.", "Without a U, r²SCAN can turn an insulating oxide or halide with moments into a metal.", "r²SCAN can give a metal moments that are too large, or that the real one lacks, and can choose the wrong order."], "caution": "Some of these results are doubtful; see the notes after them.", "structure": {"cell": {"a": 8.288}, "sites": [["Rb", "8c", 0.25, 0.25, 0.25], ["Na", "2a", 0, 0, 0], ["Mg", "6b", 0, 0.5, 0.5], ["F", "12d", 0.25, 0, 0.5], ["F", "12e", 0.2686, 0, 0]], "relaxed_in": "r²SCAN", "starting_structure": "a calculated one from the Alexandria database"}, "values": {"sites": {"Rb": {"Vzz_1e21_V_per_m2": 0.18, "asymmetry": 0.0, "isotope": "87Rb", "quadrupole_coupling_size_MHz": 0.568, "highest_NQR_line_MHz": 0.284}, "Na": {"Vzz_1e21_V_per_m2": 0.0}, "Mg": {"Vzz_1e21_V_per_m2": -2.3, "asymmetry": 0.0, "Vzz_axis": "along ⟨100⟩ (towards a neighbouring F)", "isotope": "25Mg", "quadrupole_coupling_size_MHz": 11.1, "highest_NQR_line_MHz": 3.33}, "F1": {"Vzz_1e21_V_per_m2": 3.22, "asymmetry": 0.0}, "F2": {"Vzz_1e21_V_per_m2": -0.11, "asymmetry": 0.0}}}, "ground_state": {"method": "r²SCAN", "program": "dft", "energy_above_hull_meV_per_atom": 25, "magnetic_order": "ferromagnetic", "kind_of_order_is_decided_in_this_method": false}, "notes_on_the_results": {"notes": ["Among the atoms of Mg, Vzz lies along 3 different directions.", "At Rb, F1 and F2, a coarser mesh of k-points may change the gradient by up to a quarter, or by 0.04 × 10²¹ V/m² where it is small.", "The remaining notes are on the crystal's structure and ground state.", "The magnetic order is undecided, since the lowest states are too close to rank with confidence.", "The ground state's Fermi level lies less than 0.1 eV below a gap of about 8.2 eV, with 1 hole between them for every 20 atoms. A functional without exact exchange, or a high symmetry, can spread out a carrier that the real crystal traps."]}, "run_times": {"this_property": ["r²SCAN single point with electric field gradients, 2 runs (20 atoms, spin-polarised): 29 s (9×9×9 k-mesh) and 29 s (7×7×7 k-mesh) on 16 vCPUs (Intel Xeon)."]}}